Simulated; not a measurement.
{"fragment": "SiH2Cl", "formula": "SiH2Cl", "covered_by": "Ni*, 9 in the cell, or 7.8 a nm²", "face": "NiSi(111)", "about": "Part of a network of reactions for the thermal atomic layer deposition of NiSi on itself. The slab was cut from the crystal at rev-vdW-DF2's lattice (a = 5.156, b = 3.364, c = 5.600 Å), and is 8.2 Å thick, with its lowest 57% of atoms held and Ni and Si outermost. In rev-vdW-DF2 it had the lowest surface energy, by only 1 to 3%, of 39 endings of 9 low-index faces that aren't polar, each in its smallest cell, at chemical potentials midway between those of the film's equilibria with its two neighbouring solids. In rev-vdW-DF2's tests of this slab with Cl, CO and an adatom, a finer k-mesh than the energies' moved an energy of adsorption by up to 0.01 eV (0.8%), a wider cell (where the site was the same) by 0.009 eV (0.7%), and more held layers by 0.03 eV (2.3%), where the percentages are of those energies' mean size.", "method": "Plane-wave PAW DFT in our DFT code. rev-vdW-DF2 made the structures and vibrations, from starts that learned potentials proposed, and r²SCAN+rVV10, optB88-vdW and RPBE are single points on those structures. optB88-vdW is close kin to rev-vdW-DF2, so their agreement shows little. RPBE has no dispersion, so it binds large fragments too weakly, to the slab and to each other. A star marks what is adsorbed. Energies are electronic, with no zero-point energy unless they say so. PET-MAD ran with D3 dispersion. The slab is Ni42Si48, with its lowest 51 atoms held, in a cell of 1.16 nm² by 25 Å, with a dipole correction. Its k-mesh is 2×2 shifted for structures and 3×3 shifted for energies, which are extrapolated from a Gaussian smearing of 0.2 eV. Each energy had a search for lower electronic states. rev-vdW-DF2's also tested for a magnet, and the other methods have spin only where it found one. But r²SCAN+rVV10, which favours magnets, was tried with spin on this layer in any case. In a bond or a structure the slab's atoms are marked (s) and the layer's (l), and z is from the slab's highest atom under the layer alone. Atoms count as bonded within 1.22 times the sum of their covalent radii plus 0.1 Å, and hollows of different stacking aren't told apart. Wavenumbers are with the slab held still, so by the reduced mass the stretch of a bond to one of its atoms is too low, by up to about half where that atom is much the lighter. The layer is held still too, so the stretch of a heavy atom's bond to one of its light atoms can be several times too low. The layer serves as the surface. Its atoms stay near their places in the lowest arrangement found in which all touch the slab, and none of the slab's moves by over about 1.8 Å. Each energy is taken against that layer alone. Whatever the equation names is added to the whole layer. Whether such a layer would form, or last at a process's temperature, isn't tested here.", "the_layer_alone_in_rev-vdW-DF2": {"copies_by_their_bonds": {"Ni to 1 Ni and 3 Si": 6, "Ni to 2 Ni and 3 Si": 3}, "contacts_of_bonding_length_between_copies": {"Ni–Ni": 9}}, "known_errors": ["Against 9 binding energies of H, O and small molecules on Ru, Rh and Ir, derived from measurements, the mean absolute error was 0.33 eV (29% of the mean size) in rev-vdW-DF2, 0.49 (43%) in r²SCAN+rVV10, 0.33 (29%) in optB88-vdW and 0.29 (25%) in RPBE. In rev-vdW-DF2, all of them were too strong. RPBE's error is mostly that of NH₃ and two alkanes, which it binds too weakly or not at all. In rev-vdW-DF2, 7 differences between them of over 0.2 eV (0.61 on average) were 25% off, and 100% had the right sign. So rev-vdW-DF2 missed our pass mark (0.2 eV and 25%, with differences under 50% off and 85% right in sign). Trends between faces are barely tested. No measured case had a halogen, a precursor or a large ligand, or was on Mo or a compound.", "That check is of clean faces. Among spectators only two values were checked, water's binding among O on Ru and CO's barrier to burning among O on Rh (with 0.44 of a layer, against the measured 0.5), and the mean absolute error was 0.18 eV (20% of the mean size) in rev-vdW-DF2, 0.33 (37%) in r²SCAN+rVV10, 0.18 (21%) in optB88-vdW and 0.27 (30%) in RPBE. These are too few for a pass.", "A lower arrangement may exist. A fragment that is no step's reactant has seldom had such a start.", "Of 161 random states and tops on covered faces, a search twice as long from another seed found one lower by over 0.1 eV for 29 (18%), by 1.12 eV at most, and only a higher one for 25. It found one for 1 of the 2 that had none.", "In 14 random cases with no spin in the narrower cells, VASP's r²SCAN+rVV10 gave the saddles' heights over their two ends within 0.008 eV of this program's on average (1.0% of their mean size), and 0.04 eV at worst."], "search": "The learned potential PET-MAD relaxed 40 starts, and then 16 changes to the lowest. Another learned potential relaxed the lowest again, with more starts. DFT relaxed 5 of the proposed structures.", "reaction": "SiH4(g) + HCl(g) → SiH2Cl* + 1.5 H2(g)", "its_energy_eV": {"covered": {"rev-vdW-DF2": -2.59, "r²SCAN+rVV10": -2.95, "optB88-vdW": -2.48, "RPBE": -1.67, "range": "1.28 eV, 53% of their mean size (0.47 eV without RPBE)", "signs": "agree"}, "clean": {"rev-vdW-DF2": -1.77, "r²SCAN+rVV10": -1.88, "optB88-vdW": -1.83, "RPBE": -1.18}}, "rise_from_the_clean_face_eV": {"rev-vdW-DF2": -0.83, "r²SCAN+rVV10": -1.06, "optB88-vdW": -0.66, "RPBE": -0.49, "range": "0.57 eV, 75% of their mean size (0.40 eV without RPBE)", "signs": "agree"}, "in_rev-vdW-DF2": {"bonded": "Si to 3 Ni; H to 1 Ni; Cl to 1 Ni", "bonded_on_the_clean_face": "Si to 1 Si", "bonds_to_the_slab_Å": {"Si1–Ni(s)": [2.26], "Si1–Ni(l)": [2.28, 2.72], "H2–Ni(l)": [1.6], "Cl4–Ni(l)": [2.35]}, "own_bonds_Å": {"Si1–H2": 1.73, "Si1–H3": 1.49, "Si1–Cl4": 2.25}, "bader_charge_e": -0.07, "bader_charges_e": {"Si1": 1.66, "H2": -0.45, "H3": -0.62, "Cl4": -0.66}, "work_function_eV": {"the_layer_alone": 4.85, "with_it": 4.88}, "wavenumbers_cm-1": "40 125 168 195 285 348 433 575 697 959 1535 2135", "structure_Å": "Si1 0.00 0.00 1.83; H2 -1.44 0.68 2.50; H3 0.17 -1.09 2.84; Cl4 1.53 1.44 2.63; Ni(s) -0.10 -0.18 -0.42; Ni(l) -1.99 0.76 1.00; Ni(l) 2.35 -0.14 0.46; Ni(l) 2.66 2.42 0.81"}, "doubts": ["Some of these results are doubtful; see the notes after them."], "notes_on_the_results": {"doubts": ["In rev-vdW-DF2 1 of 5 starts of SiH2Cl* didn't stay as they were. The lowest of those became SiHCl* + H*, 0.14 eV above the given state, which may be short-lived."]}, "run_times": ["a search for a fragment's layers with the learned potential PET-MAD (117 atoms): 2,787 s on 16 vCPUs (AMD EPYC).", "anneals by molecular dynamics, and relaxations with a learned potential, and not DFT (99 atoms): 106 s on one shared H100.", "relaxations with a learned potential, and not DFT, 2 runs (99 to 103 atoms): 1 to 14 s each on one shared H100.", "rev-vdW-DF2 relaxation of a slab in our DFT code, 10 runs (99 to 103 atoms): 80 to 318 s each on 16 vCPUs (AMD EPYC, Intel Xeon).", "rev-vdW-DF2 single point on a slab in our DFT code, with a search for lower electronic states, 4 runs (99 to 103 atoms): 52 to 1,128 s each on 16 vCPUs (AMD EPYC, Intel Xeon).", "a search for a fragment's poses with the learned potential PET-MAD (103 atoms): 167 s on 16 vCPUs (AMD EPYC).", "r²SCAN+rVV10 single point on a slab in our DFT code, with a search for lower electronic states, 3 runs (99 to 103 atoms): 136 to 485 s each on 16 vCPUs (AMD EPYC, Intel Xeon).", "optB88-vdW single point on a slab in our DFT code, with a search for lower electronic states, 2 runs (99 to 103 atoms): 59 to 61 s each on 16 vCPUs (AMD EPYC).", "RPBE single point on a slab in our DFT code, with a search for lower electronic states, 2 runs (99 to 103 atoms): 70 to 71 s each on 16 vCPUs (AMD EPYC, Intel Xeon).", "rev-vdW-DF2 force constants of an adsorbate by finite differences in our DFT code (103 atoms): 448 s on 16 vCPUs (Intel Xeon).", "r²SCAN+rVV10 single point on a slab in our DFT code, with a search for lower electronic states (103 atoms): 238 s on 32 vCPUs (AMD EPYC)."]}